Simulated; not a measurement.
{"formula": "V4W3Mo", "space_group": "Pmmm", "property": "plasma frequency and Fermi velocity", "method": {"name": "r²SCAN", "program": "The DFT code and BoltzTraP2 26.3.1", "known_error": "In our tests on 28 metals, its plasma frequencies missed the measured ones by 13% in the median and were mostly too high, most of all in the magnets Fe and FeSn, at 1.7 and 2.6 times the measured."}, "notes": ["BoltzTraP2 interpolated the bands from 2004 irreducible k-points. The sums over the Fermi surface are at 300 K, without spin–orbit coupling. The plasma frequency is Drude's, unscreened. All electrons are taken to have one mean free path λ, which isn't calculated. Correlations that make electrons heavier are left out."], "structure": {"cell": {"a": 3.067, "b": 4.332, "c": 8.658}, "sites": [["V", "1a", 0, 0, 0], ["V", "1c", 0, 0, 0.5], ["V", "2r", 0, 0.5, 0.2513], ["W", "1f", 0.5, 0.5, 0], ["W", "2s", 0.5, 0, 0.2493], ["Mo", "1h", 0.5, 0.5, 0.5]], "relaxed_in": "r²SCAN", "starting_structure": "a calculated one from the Alexandria database"}, "values": {"plasma_frequency_eV": 7.1, "rms_fermi_velocity_1e5_m_per_s": 5.8, "resistivity_times_mean_free_path_1e-16_ohm_m2": 6.55, "lowest_plasma_frequency_eV": 6.43, "highest_plasma_frequency_eV": 7.63, "resistivity_times_mean_free_path_along_best_axis_1e-16_ohm_m2": 5.63, "resistivity_times_mean_free_path_along_worst_axis_1e-16_ohm_m2": 7.72}, "ground_state": {"method": "r²SCAN", "program": "dft", "energy_above_hull_meV_per_atom": 7, "magnetic_order": "none"}, "notes_on_the_results": {"notes": ["The plasma frequency is 7.63 eV along a, 7.19 along b and 6.43 along c, with a root mean square of 7.10. On their own k-mesh, these sums have 0.83 states per eV and atom at the Fermi level.", "The resistivity times λ is 5.63 × 10⁻¹⁶ Ω m² along a, 6.63 along b and 7.72 along c, with a harmonic mean of 6.55."]}, "run_times": {"this_property": ["r²SCAN single point with band energies (8 atoms, 420 k-points, bands at 120 k-points): 23 s on 4 vCPUs (AMD EPYC).", "r²SCAN single point with band energies, 7 runs (8 atoms, 420 k-points): from 10 s (bands at 306 k-points) to 16 s (bands at 320 k-points) on 16 vCPUs (AMD EPYC), summing to 95 s.", "BoltzTraP2, band interpolation and Boltzmann transport, 4 runs (8 atoms, 10 bands): from 12 s (120 irreducible k-points) to 30 s (2,004 irreducible k-points) on 4 vCPUs (Intel Xeon), summing to 69 s.", "Together these used 31 vCPU-minutes."]}}